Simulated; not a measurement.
{"formula": "SrAuGa", "space_group": "P6_3/mmc", "property": "electric field gradients and quadrupole couplings", "method": {"name": "r²SCAN", "program": "dft", "known_error": "These runs use's own PAW data, which differ from the ground state's."}, "notes": ["The gradients are for atoms at rest. Vzz is the tensor's principal value of largest size. A coupling is the size of eQVzz/h, for the isotope's tabulated quadrupole moment Q (Stone, IAEA, INDC(NDS)-0833, 2021).", "Spin–orbit coupling is left out, which can move the gradients at and beside Au. In our tests it moved some heavy elements' by next to nothing, and Bi's in Bi₂Se₃ by over half."], "caution": "Some of these results are doubtful; see the notes after them.", "values": {"sites": {"Sr": {"Vzz_1e21_V_per_m2": -2.36, "asymmetry": 0.0, "isotope": "87Sr", "quadrupole_coupling_size_MHz": 17.4, "highest_NQR_line_MHz": 2.9}, "Au": {"Vzz_1e21_V_per_m2": 32.1, "asymmetry": 0.0, "Vzz_axis": "along c", "isotope": "197Au", "quadrupole_coupling_size_MHz": 424, "highest_NQR_line_MHz": 212}, "Ga": {"Vzz_1e21_V_per_m2": 12.1, "asymmetry": 0.0, "isotope": "69Ga", "quadrupole_coupling_size_MHz": 50.1, "highest_NQR_line_MHz": 25.0}}}, "structure": {"cell": {"a": 4.523, "c": 8.554}, "sites": [["Sr", "2a", 0, 0, 0], ["Au", "2c", "1/3", "2/3", 0.25], ["Ga", "2d", "1/3", "2/3", 0.75]], "relaxed_in": "r²SCAN", "starting_structure": "a calculated one from the Alexandria database"}, "ground_state": {"method": "r²SCAN", "program": "dft", "energy_above_hull_meV_per_atom": 27, "magnetic_order": "none"}, "notes_on_the_results": {"notes": ["By Löwdin's projections in the DFT code, Au's d orbitals hold 9.60 electrons, and dxy + dx²−y² − (dxz + dyz)/2 − dz² is −0.06, with z along the axis of Vzz. These counts move charge from anions to cations, so they compare only between sites with like neighbours, and to about 0.03 electron. A positive imbalance makes Vzz more positive, but uneven p orbitals, which aren't counted, often outweigh it.", "The gradient at Au is less sure than the known error says. Those of linear gold(I) were 11 to 38% too small, and those of square-planar gold(III) up to 1.9 mm/s off, most of all where the measured one is near zero.", "At Sr and Ga, a coarser mesh of k-points may change the gradient by up to a quarter, or by 0.04 × 10²¹ V/m² where it is small.", "The remaining notes are on the crystal's structure and ground state.", "The crystal lies 27 meV per atom above another structure of this formula, one from OQMD in space group Imm2."]}, "run_times": {"this_property": ["r²SCAN single point with electric field gradients (6 atoms, 3,240 k-points): 45 s on 4 vCPUs (Intel Xeon).", "r²SCAN single point with electric field gradients on a coarser k-mesh as a check (6 atoms, 1,568 k-points): 20 s on 4 vCPUs (Intel Xeon).", "r²SCAN single point (6 atoms, 726 k-points): 15 s on 4 vCPUs (Intel Xeon).", "Together these used 5.3 vCPU-minutes."]}}